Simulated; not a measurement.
{"formula": "Y3CuAl3Si2", "space_group": "P-62m", "property": "relaxed structure and formation energy", "method": {"name": "r²SCAN", "program": "dft", "known_error": "On alloys and other crystals with few anions or none in our tests, it missed measured formation enthalpies by 0.05 eV per atom and volumes by 1.5% on average. Its competing phases and elements may have used any of our builds. Put on one zero, their energies agreed within 0.13 meV per atom in nine of ten, but about one magnetic run in fifty ended in another state."}, "notes": ["A learned potential took the relaxation's first steps, and DFT finished it. No distortion of lower symmetry was looked for, except any that an order of spins or orbitals brings, so the crystal may be unstable against one.", "The hull is built from a list of measured and predicted phases of these elements, in the same method. Most of those were relaxed by a learned potential and then loosely by DFT, which in a few left the potential's cell as it was.", "In our tests the cohesive energies of 22 transition metals missed by 0.4 eV per atom on average, and a compound carries its elements' errors in proportion.", "The states at the Fermi level are averaged over about 0.1 eV.", "The formation energy is relative to hcp Y (ferromagnetic in r²SCAN, unlike the real metal; the moments lower that metal by about 40 meV per Y atom), fcc Cu, fcc Al and diamond Si.", "Our list of phases has no other structure of this formula, so none was compared."], "structure": {"cell": {"a": 6.91, "c": 4.169}, "sites": [["Y", "3f", 0.4059, 0, 0], ["Cu", "1a", 0, 0, 0], ["Al", "3g", 0.7645, 0, 0.5], ["Si", "2d", "1/3", "2/3", 0.5]], "relaxed_in": "r²SCAN", "before_relaxation": {"source": "a calculated one from the Alexandria database", "space_group": "P-62m", "cell": {"a": 6.949, "c": 4.164}, "sites": [["Y", "3f", 0.4062, 0, 0], ["Cu", "1a", 0, 0, 0], ["Al", "3g", 0.7634, 0, 0.5], ["Si", "2d", "1/3", "2/3", 0.5]]}}, "values": {"formation_energy_eV_per_atom": -0.684, "energy_above_hull_meV_per_atom": 4, "cohesive_energy_eV_per_atom": 4.72, "band_gap_eV": 0.0, "states_at_fermi_level_per_eV_per_atom": 0.38, "unenhanced_sommerfeld_coefficient_mJ_per_K2_per_mol_of_atoms": 0.89, "density_g_per_cm3": 4.5, "volume_Å3_per_atom": 19.15, "magnetic_order": "none", "dimensions_of_bonding": 3, "is_polar": false, "nearest_neighbours_Å": {"Cu–Al": 2.64, "Al–Si": 2.71, "Y–Cu": 2.8}, "neighbours": {"Y": "1 Cu at 2.80 Å, 4 Si at 2.96 Å, 6 Al (4 at 3.21 and 2 at 3.24 Å) and 4 Y at 3.63 Å", "Cu": "6 Al at 2.64 Å and 3 Y at 2.80 Å", "Al": "2 Cu at 2.64 Å, 2 Si at 2.71 Å, 2 Al at 2.82 Å and 6 Y (4 at 3.21 and 2 at 3.24 Å)", "Si": "3 Al at 2.71 Å and 6 Y at 2.96 Å"}, "shortest_distances_of_other_pairs_Å": {"Si–Si": 3.99}, "lowest_mixture_of_other_formulas": [{"formula": "YAl2", "space_group": "Fd-3m", "share_of_atoms": 0.5, "formation_energy_eV_per_atom": -0.581, "structure_is_from": "the Materials Project"}, {"formula": "Y3Cu2Si4", "space_group": "C2/m", "share_of_atoms": 0.5, "formation_energy_eV_per_atom": -0.794, "structure_is_from": "Alexandria"}], "energy_above_that_mixture_meV_per_atom": 4}, "notes_on_the_results": {"notes": ["The relaxed crystal is itself among the listed phases, one from Alexandria.", "No lower state came from starting with parallel or opposed spins."]}, "run_times": {"relaxation_and_ground_state": ["The learned potential PET-MAD, first guess at the structure, which DFT may not use (9 atoms): 20 s on 4 vCPUs (AMD EPYC).", "r²SCAN single point, 11 runs: from 9 s (9 atoms, 225 k-points, light settings) to 31 s (18 atoms, 5×5×5 k-mesh, spin-polarised, light settings) on 4 vCPUs (AMD EPYC), summing to 3.0 min.", "r²SCAN single point, 3 runs (18 atoms, spin-polarised, light settings): from 17 s (162 k-points) to 21 s (180 k-points) on 16 vCPUs (AMD EPYC), summing to 56 s.", "r²SCAN relaxation (9 atoms, 324 k-points, 5 steps): 22 s on 4 vCPUs (AMD EPYC).", "r²SCAN relaxation (9 atoms, 588 k-points, 4 steps): 10 s on 16 vCPUs (AMD EPYC).", "r²SCAN single point with band energies (9 atoms, 360 k-points, bands at 134 k-points): 9 s on 16 vCPUs (AMD EPYC).", "Together these used 35 vCPU-minutes."]}}